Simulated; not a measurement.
{"formula": "CaBrCl", "space_group": "P3m1", "property": "Bader charges", "method": {"name": "r²SCAN+rVV10, with Bader's analysis of the density", "program": "our DFT code", "known_error": "In our tests on over 100 crystals, our DFT code's and VASP's mean charges of an element differed by 0.01 e in the median, and by about 0.3 e at most, in perchlorates, where our DFT code's match a calculation with all the electrons."}, "notes": ["A Bader charge is not an oxidation state: in a salt it's usually smaller, and in an alloy it also counts how the atoms share the space.", "Our own script averages the atoms' charges, and gives any maximum of the density on a bond between two like atoms of a non-metal or metalloid to those atoms.", "The remaining notes are on the crystal's structure and ground state.", "The gap of a halide in r²SCAN+rVV10 is typically 25 to 35% too narrow, by our tests."], "values": {"mean_charges_e": {"Ca": 1.58, "Br": -0.77, "Cl": -0.81}, "mean_basin_volumes_Å3": {"Ca": 13.5, "Br": 40.3, "Cl": 34.9}}, "structure": {"cell": {"a": 4.149, "c": 5.992}, "sites": [["Ca", "1a", 0, 0, 0], ["Br", "1b", "1/3", "2/3", 0.2697], ["Cl", "1c", "2/3", "1/3", 0.7762]], "relaxed_in": "r²SCAN+rVV10", "starting_structure": "a calculated one from the Alexandria database"}, "ground_state": {"method": "r²SCAN+rVV10", "program": "our DFT code", "energy_above_hull_meV_per_atom": 19, "magnetic_order": "none"}, "run_times": {"this_property": ["Our DFT code, r²SCAN+rVV10 single point with Bader charges (3 atoms, 486 k-points): 12 s on 4 vCPUs (Intel Xeon)."]}}